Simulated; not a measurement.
{"formula": "AgInTeS4", "space_group": "Imma", "property": "elastic stiffness", "method": {"name": "r²SCAN, from the stresses under strains of about 1% with the atoms relaxed, at 0 K", "program": "dft", "known_error": "In our tests of r²SCAN on semiconductors and insulators without moments, the bulk modulus was typically 6% from the measured one (167 crystals), and the shear modulus 4%, mostly too high (57)."}, "notes": ["The constants are the independent ones, in Voigt's notation, with x along a and y in the plane of a and b.", "The first three moduli are a polycrystal's, as Hill's means of Reuss's and Voigt's bounds, and they give the sound speeds and the Debye temperature. The hydrostatic bulk modulus is a single crystal's, in the limit of zero pressure. The minimum conductivity is Cahill's estimate of what vibrations alone would carry in the same solid fully disordered, at high temperature, and isn't the crystal's.", "An elastically stable crystal can still have unstable vibrations.", "The values leave out spin–orbit coupling.", "The remaining notes are on the crystal's structure and ground state.", "r²SCAN puts Cu's and Ag's filled d levels too high, so such a compound's gap is typically 0.6 to 1.1 eV too narrow, and can close."], "structure": {"cell": {"a": 7.687, "b": 7.766, "c": 11.108}, "sites": [["Ag", "4e", 0, 0.25, 0.6361], ["In", "4c", 0.25, 0.25, 0.25], ["Te", "4a", 0, 0, 0], ["S", "8h", 0, 0.0213, 0.2416], ["S", "8i", 0.2429, 0.25, 0.0088]], "relaxed_in": "r²SCAN", "starting_structure": "a calculated one from the Alexandria database"}, "values": {"bulk_modulus_GPa": 64.6, "shear_modulus_GPa": 19.4, "young_modulus_GPa": 52.9, "poisson_ratio": 0.36, "elastically_stable": true, "elastic_constants_GPa": {"C11": 95.5, "C12": 40.2, "C13": 55.0, "C22": 99.3, "C23": 56.4, "C33": 83.3, "C44": 24.6, "C55": 26.5, "C66": 11.0}, "density_g_per_cm3": 4.79, "hydrostatic_bulk_modulus_GPa": 64.6, "bulk_modulus_bounds_GPa": [64.6, 64.6], "shear_modulus_bounds_GPa": [17.9, 20.9], "universal_anisotropy_index": 0.81, "bulk_over_shear_modulus": 3.33, "young_moduli_along_x_y_z_GPa": [59.0, 61.0, 38.2], "linear_compressibilities_along_x_y_z_per_TPa": [5.49, 5.02, 4.98], "longitudinal_sound_speed_km_per_s": 4.34, "transverse_sound_speed_km_per_s": 2.01, "mean_sound_speed_km_per_s": 2.27, "debye_temperature_K": 235, "minimum_lattice_thermal_conductivity_W_per_m_K": 0.56}, "ground_state": {"method": "r²SCAN", "program": "dft", "energy_above_hull_meV_per_atom": 35, "magnetic_order": "none"}, "run_times": {"this_property": ["r²SCAN relaxation in a fixed cell for the elastic constants, 7 runs (14 atoms, 180 k-points): from 16 s (3 steps) to 32 s (4 steps) on 16 vCPUs (AMD EPYC), summing to 2.9 min.", "r²SCAN single point for the elastic constants (14 atoms, 180 k-points): 17 s on 4 vCPUs (AMD EPYC).", "Together these used 48 vCPU-minutes."]}}